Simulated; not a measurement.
{"material": "P6₃/mmc Pm(0001) on Pnma Ni₂Ge(001)", "family": "joints between two conductors", "design": {"substrate": "Ni2Ge", "film": "Pm", "fit": 1}, "method": "One abrupt interface between two stoichiometric slabs in vacuum, at 0 K, with the film strained to the substrate. Indices are on the axes of each space group's standard setting. Each crystal was relaxed beforehand in r²SCAN+rVV10 in VASP. The learned potential PET-MAD ranked its faces and endings, and with D3 chose the arrangement, and but for magnetic metals and some other magnets set the film's thinning and inner displacements and each slab's far face, which DFT holds as they are. r²SCAN+rVV10 in our DFT code (PAW, 480 eV, dipole correction) relaxed up to 6 Å on each side of the interface, and the same atoms of each slab alone, for up to three pairs of endings. The values are those of the pair with the highest work of separation less the cost of its two cuts, which is the potential's less what the bare slabs gain in DFT.", "check_against_measurements": {"summary": "The works were compared with published values for 30 pairs. The 6 pairs of solid elements, whose values rest on estimated surface energies, were 0.27 J/m² off (root mean square), but the 24 of a metal on a carbide, nitride or boride, mostly measured as liquid drops and then raised by 28% (the median by which the solid metals' calculated surface energies exceed their liquids' measured surface tensions), were 1.3 J/m² too high on average, and their differences hardly beat predicting none (1.15 against 1.26 J/m²). The work functions of 41 faces, nearly all of elements, were 0.31 eV off, and 0.11 eV too low on average. Works between other compounds, and the distance, are unchecked. About a fifth of the library was added after this comparison: most of its magnets, ordered alloys and semimetals, every crystal of over 24 atoms, and those with Pr, Nd or a noble gas.", "properties": {"work of separation": {"bar": "missed, with an error in a change of 1.18 J/m², against a bar of 0.45 and 1.44 for predicting no change", "least_change_taken_as_resolved": "1.45 J/m²"}, "contact potential": {"bar": "missed, with an error in a change of 0.41 eV, against a bar of 0.30 and 0.82 for predicting no change", "least_change_taken_as_resolved": "0.45 eV"}}}, "warnings": ["The 4f electrons of Pm are held in the core, as for a trivalent atom, by pslibrary's PAW files with an added f projector that was set by agreement with VASP.", "Nothing tests how far the two crystals would react in time, or whether this interface could be grown. Other faces, endings or oxygen contents can give very different values."], "caution": "Some of these results are doubtful; see the notes after them.", "substrate": {"formula": "Ni2Ge", "space_group": "Pnma", "lattice_lengths_A": [5.055, 3.787, 7.165], "face": "(001)", "cells_in_the_ending": 1, "outer_planes_before_relaxing": "Ni, Ni at 0.6 Å, Ge at 1.3 Å, Ni at 1.7 Å", "on_the_relaxed_bare_face": "each element's outermost atom lies at a depth of 0.0 Å for Ni and 0.6 Å for Ge", "bare_work_function_eV": 4.77}, "film": {"formula": "Pm", "space_group": "P6_3/mmc", "lattice_lengths_A": [3.66, 3.66, 11.747], "face": "(0001)", "cells_in_the_ending": 1, "outer_planes_before_relaxing": "Pm, Pm at 2.9 Å", "note": "The lattice lengths are the unstrained crystal's, and the bare levels the strained film's.", "bare_work_function_eV": 3.38}, "fit": "10 cells of Pm(0001) on 6 of Ni₂Ge(001), with [1-100] along [1-10], in 114.9 Å² and 184 atoms; the film is strained by +2.2% and −3.2% in the plane and +0.8% along its normal", "values": {"work_of_separation_J_per_m2": 3.6, "shortest_distance_across_A": 2.53, "contact_potential_eV": -1.39}, "standard_errors": {}, "definitions": {"work_of_separation_J_per_m2": "The energy to part the interface into two relaxed slabs, with the film still strained.", "shortest_distance_across_A": "The shortest distance between an atom of the substrate and one of the film.", "contact_potential_eV": "The film's work function less the substrate's, on the bare faces that join."}, "search": ["the learned potential PET-MAD, with D3's dispersion, relaxed 48 placings of 3 pairs of endings, and has a work of separation of 3.53 J/m² for this one", "Ni₂Ge ends, before relaxing and in one cell of its face, in Ni, Ni at 0.6 Å, Ge at 1.3 Å, Ni at 1.7 Å", "Pm ends, before relaxing and in one cell of its face, in Pm, Pm at 2.9 Å", "the potential has no spin, and was given La in place of Pm"], "other_endings": ["in the same DFT with Ni₂Ge ending in Ni, Ge at 0.4 Å, Ni at 1.1 Å, Ni at 1.7 Å, which ranks 0.32 J/m² behind: contact potential −1.22 eV and work of separation 3.21 J/m², with a bare work function of 4.60 eV for Ni₂Ge and Pm–Ni nearest across (its joined cell's furthest atom, of Pm, moved 2.52 Å; less sure, for a rearranged joined cell and a slab that may have changed form)", "in the same DFT with Ni₂Ge ending in Ge, Ni at 0.4 Å, Ni at 1.2 Å, Ge at 1.6 Å, which ranks 0.55 J/m² behind: contact potential −1.53 eV and work of separation 3.04 J/m², with a bare work function of 4.92 eV for Ni₂Ge and Pm–Ni nearest across (its joined cell's furthest atom, of Pm, moved 1.28 Å; less sure, for a rearranged joined cell and an unsettled relaxation)"], "bonding": "shortest distance across 2.53 Å (Pm–Ni, the film's atom first); contacts within 1.17 times their covalent radii and 0.7 Å of both atoms' shortest: Pm–Ni 32.2 per nm² at 2.53–3.29 Å, Pm–Ge 7.8 per nm² at 2.97–3.29 Å", "structure": {"cell_A": [[3.787, 5.055, 0.0], [-15.147, 10.111, 0.0], [0.0, 0.0, 38.4]], "symbols": "Ge Ni Ni Ge Ni Ni Ge Ni Ni Ge Ni Ni Ge Ni Ni Ge Ni Ni Ge Ni Ni Ge Ni Ni Ge Ni Ni Ge Ni Ni Ge Ni Ni Ge Ni Ni Ge Ni Ni Ge Ni Ni Ge Ni Ni Ge Ni Ni Ge Ni Ni Ge Ni Ni Ge Ni Ni Ge Ni Ni Ge Ni Ni Ge Ni Ni Ge Ni Ni Ge Ni Ni Ge Ni Ni Ge Ni Ni Ge Ni Ni Ge Ni Ni Ge Ni Ni Ge Ni Ni Ge Ni Ni Ge Ni Ni Ge Ni Ni Ge Ni Ni Ge Ni Ni Ge Ni Ni Ge Ni Ni Ge Ni Ni Ge Ni Ni Ge Ni Ni Ge Ni Ni Ge Ni Ni Ge Ni Ni Ge Ni Ni Ge Ni Ni Ge Ni Ni Ge Ni Ni Ge Ni Ni Pm Pm Pm Pm Pm Pm Pm Pm Pm Pm Pm Pm Pm Pm Pm Pm Pm Pm Pm Pm Pm Pm Pm Pm Pm Pm Pm Pm Pm Pm Pm Pm Pm Pm Pm Pm Pm Pm Pm Pm", "substrate_atoms": 144, "positions_from_the_learned_potential_A": [[-8.52, 11.05, 7.16], [-12.31, 8.45, 7.6], [-10.41, 11.86, 8.34], [-10.41, 14.25, 8.66], [-8.52, 10.37, 9.51], [-8.52, 12.88, 10.03], [-10.41, 11.6, 10.7], [-10.41, 14.31, 11.06], [-8.52, 10.97, 11.97], [-12.31, 8.65, 12.33], [-10.41, 12.41, 13.01], [-14.2, 9.89, 13.61], [-8.52, 11.17, 14.29], [-12.31, 8.45, 14.67], [-10.41, 11.79, 15.55], [-10.41, 14.14, 15.92], [-8.5, 10.42, 16.65], [-8.5, 12.98, 17.21], [-10.38, 11.76, 17.93], [-10.58, 14.29, 18.26], [-8.46, 11.23, 19.22], [-12.24, 8.88, 19.57], [-10.31, 12.6, 20.23], [-14.11, 10.13, 20.52], [-4.73, 5.99, 7.16], [-4.73, 8.45, 7.6], [-6.63, 6.81, 8.34], [-6.63, 9.19, 8.66], [-4.73, 5.31, 9.51], [-4.73, 7.83, 10.03], [-6.63, 6.54, 10.7], [-6.63, 9.25, 11.06], [-4.73, 5.92, 11.97], [-4.73, 8.65, 12.33], [-6.63, 7.36, 13.01], [-6.63, 9.89, 13.61], [-4.73, 6.12, 14.29], [-4.73, 8.45, 14.67], [-6.62, 6.74, 15.53], [-6.63, 9.09, 15.88], [-4.74, 5.3, 16.65], [-4.72, 7.84, 17.16], [-6.64, 6.6, 17.88], [-6.54, 9.3, 18.17], [-4.8, 6.13, 19.22], [-4.74, 8.69, 19.63], [-6.76, 7.45, 20.19], [-6.64, 10.04, 20.54], [-8.52, 5.99, 7.16], [-8.52, 8.45, 7.6], [-6.63, 11.86, 8.34], [-10.41, 9.19, 8.66], [-4.73, 10.37, 9.51], [-8.52, 7.83, 10.03], [-6.63, 11.6, 10.7], [-10.41, 9.25, 11.06], [-8.52, 5.92, 11.97], [-8.52, 8.65, 12.33], [-10.41, 7.36, 13.01], [-10.41, 9.89, 13.61], [-8.52, 6.12, 14.29], [-8.52, 8.45, 14.67], [-6.62, 11.83, 15.52], [-10.41, 9.12, 15.89], [-4.73, 10.39, 16.6], [-8.52, 7.89, 17.18], [-6.6, 11.62, 17.86], [-10.41, 9.43, 18.18], [-8.5, 5.96, 19.14], [-8.46, 8.86, 19.45], [-10.22, 7.5, 20.05], [-10.25, 10.08, 20.55], [-0.95, 5.99, 7.16], [-4.73, 3.4, 7.6], [-2.84, 6.81, 8.34], [-2.84, 9.19, 8.66], [-0.95, 5.31, 9.51], [-0.95, 7.83, 10.03], [-2.84, 6.54, 10.7], [-2.84, 9.25, 11.06], [-0.95, 5.92, 11.97], [-4.73, 3.59, 12.33], [-2.84, 7.36, 13.01], [-6.63, 4.83, 13.61], [-0.95, 6.12, 14.29], [-4.73, 3.4, 14.67], [-2.84, 6.72, 15.54], [-2.84, 9.06, 15.88], [-0.94, 5.28, 16.61], [-0.98, 7.81, 17.16], [-2.88, 6.51, 17.89], [-2.92, 9.32, 18.18], [-1.0, 5.91, 19.14], [-4.8, 3.68, 19.41], [-2.8, 7.41, 20.16], [-6.55, 4.93, 20.56], [-12.31, 11.05, 7.16], [-12.31, 13.51, 7.6], [0.95, 1.75, 8.34], [0.95, 4.14, 8.66], [-12.31, 10.37, 9.51], [-12.31, 12.88, 10.03], [0.95, 1.48, 10.7], [0.95, 4.2, 11.06], [-12.31, 10.97, 11.97], [-12.31, 13.7, 12.33], [0.95, 2.3, 13.01], [0.95, 4.83, 13.61], [-12.31, 11.17, 14.29], [-12.31, 13.51, 14.67], [0.94, 1.65, 15.56], [0.94, 3.99, 15.92], [-12.32, 10.39, 16.66], [-12.33, 12.87, 17.08], [0.96, 1.49, 17.95], [1.05, 4.13, 18.26], [-12.24, 11.24, 19.19], [-12.29, 13.87, 20.21], [0.95, 2.39, 20.2], [0.82, 4.94, 20.55], [-0.95, 0.93, 7.16], [-0.95, 3.4, 7.6], [0.95, 6.81, 8.34], [-2.84, 4.14, 8.66], [2.84, 5.31, 9.51], [-0.95, 2.77, 10.03], [0.95, 6.54, 10.7], [-2.84, 4.2, 11.06], [-0.95, 0.86, 11.97], [-0.95, 3.59, 12.33], [-2.84, 2.3, 13.01], [-2.84, 4.83, 13.61], [-0.95, 1.06, 14.29], [-0.95, 3.4, 14.67], [0.95, 6.72, 15.54], [-2.84, 4.0, 15.88], [2.83, 5.3, 16.64], [-0.93, 2.76, 17.18], [0.93, 6.48, 17.89], [-2.82, 4.17, 18.17], [-0.98, 0.91, 19.18], [-1.0, 3.57, 19.6], [-3.02, 2.34, 20.12], [-3.05, 4.92, 20.48], [-4.1, 3.45, 31.24], [-1.55, 6.73, 28.48], [-6.62, 4.69, 25.35], [-4.84, 3.67, 22.51], [-7.13, 5.48, 31.24], [-4.58, 8.75, 28.48], [-9.74, 6.55, 25.37], [-8.42, 5.67, 22.22], [-3.72, 6.99, 31.24], [-4.96, 5.22, 28.48], [-6.38, 8.09, 25.42], [-4.85, 7.09, 22.25], [-10.16, 7.5, 31.24], [-7.61, 10.78, 28.48], [-12.41, 8.52, 25.58], [-8.1, 12.23, 22.11], [-6.75, 9.01, 31.24], [-7.99, 7.24, 28.48], [-9.45, 10.47, 25.47], [-8.44, 9.02, 22.55], [-13.18, 9.52, 31.24], [-10.64, 12.8, 28.48], [-0.59, 0.59, 25.6], [-10.6, 14.25, 23.15], [-9.78, 11.04, 31.24], [-11.02, 9.26, 28.48], [-12.48, 12.1, 25.6], [-11.94, 11.12, 22.14], [-1.07, 1.43, 31.24], [1.48, 4.71, 28.48], [-3.49, 2.35, 25.25], [-1.29, 1.63, 22.08], [-12.81, 13.06, 31.24], [-14.05, 11.28, 28.48], [-0.49, 4.26, 25.76], [1.17, 3.48, 23.17], [-0.69, 4.97, 31.24], [-1.93, 3.19, 28.48], [-3.4, 6.12, 25.34], [-1.34, 5.52, 22.21]], "relaxed_positions_A": [[-8.52, 11.05, 7.16], [-12.31, 8.45, 7.6], [-10.41, 11.86, 8.34], [-10.41, 14.25, 8.66], [-8.52, 10.37, 9.51], [-8.52, 12.88, 10.03], [-10.41, 11.6, 10.7], [-10.41, 14.31, 11.06], [-8.52, 10.97, 11.97], [-12.31, 8.65, 12.33], [-10.41, 12.41, 13.01], [-14.2, 9.89, 13.61], [-8.52, 11.17, 14.29], [-12.31, 8.45, 14.67], [-10.41, 11.76, 15.56], [-10.41, 14.11, 15.93], [-8.5, 10.39, 16.66], [-8.52, 12.93, 17.23], [-10.39, 11.68, 17.95], [-10.55, 14.22, 18.28], [-8.44, 11.24, 19.26], [-12.23, 8.83, 19.66], [-10.31, 12.54, 20.27], [-14.12, 10.09, 20.55], [-4.73, 5.99, 7.16], [-4.73, 8.45, 7.6], [-6.63, 6.81, 8.34], [-6.63, 9.19, 8.66], [-4.73, 5.31, 9.51], [-4.73, 7.83, 10.03], [-6.63, 6.54, 10.7], [-6.63, 9.25, 11.06], [-4.73, 5.92, 11.97], [-4.73, 8.65, 12.33], [-6.63, 7.36, 13.01], [-6.63, 9.89, 13.61], [-4.73, 6.12, 14.29], [-4.73, 8.45, 14.67], [-6.62, 6.72, 15.53], [-6.63, 9.07, 15.88], [-4.75, 5.26, 16.63], [-4.71, 7.78, 17.15], [-6.65, 6.56, 17.86], [-6.5, 9.23, 18.17], [-4.82, 6.14, 19.22], [-4.73, 8.68, 19.68], [-6.76, 7.43, 20.21], [-6.66, 10.03, 20.5], [-8.52, 5.99, 7.16], [-8.52, 8.45, 7.6], [-6.63, 11.86, 8.34], [-10.41, 9.19, 8.66], [-4.73, 10.37, 9.51], [-8.52, 7.83, 10.03], [-6.63, 11.6, 10.7], [-10.41, 9.25, 11.06], [-8.52, 5.92, 11.97], [-8.52, 8.65, 12.33], [-10.41, 7.36, 13.01], [-10.41, 9.89, 13.61], [-8.52, 6.12, 14.29], [-8.52, 8.45, 14.67], [-6.63, 11.81, 15.53], [-10.41, 9.1, 15.89], [-4.74, 10.37, 16.57], [-8.53, 7.85, 17.18], [-6.6, 11.58, 17.86], [-10.46, 9.35, 18.17], [-8.49, 5.96, 19.17], [-8.46, 8.82, 19.36], [-10.22, 7.49, 20.08], [-10.18, 10.04, 20.49], [-0.95, 5.99, 7.16], [-4.73, 3.4, 7.6], [-2.84, 6.81, 8.34], [-2.84, 9.19, 8.66], [-0.95, 5.31, 9.51], [-0.95, 7.83, 10.03], [-2.84, 6.54, 10.7], [-2.84, 9.25, 11.06], [-0.95, 5.92, 11.97], [-4.73, 3.59, 12.33], [-2.84, 7.36, 13.01], [-6.63, 4.83, 13.61], [-0.95, 6.12, 14.29], [-4.73, 3.4, 14.67], [-2.84, 6.69, 15.55], [-2.84, 9.03, 15.89], [-0.93, 5.25, 16.61], [-0.98, 7.76, 17.17], [-2.88, 6.44, 17.9], [-2.96, 9.28, 18.18], [-1.02, 5.87, 19.17], [-4.81, 3.67, 19.34], [-2.79, 7.38, 20.17], [-6.54, 4.91, 20.56], [-12.31, 11.05, 7.16], [-12.31, 13.51, 7.6], [0.95, 1.75, 8.34], [0.95, 4.14, 8.66], [-12.31, 10.37, 9.51], [-12.31, 12.88, 10.03], [0.95, 1.48, 10.7], [0.95, 4.2, 11.06], [-12.31, 10.97, 11.97], [-12.31, 13.7, 12.33], [0.95, 2.3, 13.01], [0.95, 4.83, 13.61], [-12.31, 11.17, 14.29], [-12.31, 13.51, 14.67], [0.94, 1.63, 15.56], [0.95, 3.96, 15.93], [-12.33, 10.36, 16.64], [-12.33, 12.84, 17.12], [0.96, 1.43, 17.96], [1.03, 4.04, 18.29], [-12.25, 11.2, 19.25], [-12.3, 13.8, 20.16], [0.93, 2.34, 20.26], [0.79, 4.91, 20.56], [-0.95, 0.93, 7.16], [-0.95, 3.4, 7.6], [0.95, 6.81, 8.34], [-2.84, 4.14, 8.66], [2.84, 5.31, 9.51], [-0.95, 2.77, 10.03], [0.95, 6.54, 10.7], [-2.84, 4.2, 11.06], [-0.95, 0.86, 11.97], [-0.95, 3.59, 12.33], [-2.84, 2.3, 13.01], [-2.84, 4.83, 13.61], [-0.95, 1.06, 14.29], [-0.95, 3.4, 14.67], [0.95, 6.7, 15.55], [-2.84, 3.99, 15.87], [2.83, 5.27, 16.63], [-0.91, 2.71, 17.2], [0.93, 6.41, 17.89], [-2.78, 4.08, 18.16], [-0.99, 0.89, 19.23], [-1.03, 3.51, 19.66], [-3.06, 2.31, 20.1], [-3.08, 4.91, 20.43], [-4.37, 4.8, 31.19], [-1.83, 8.08, 28.42], [-6.57, 5.02, 25.33], [-4.86, 3.56, 22.3], [-7.4, 6.82, 31.19], [-4.86, 10.1, 28.42], [-9.6, 7.03, 25.46], [-8.5, 5.54, 22.24], [-4.0, 8.34, 31.19], [-5.23, 6.56, 28.42], [-6.24, 8.57, 25.45], [-4.83, 6.95, 22.17], [-10.43, 8.85, 31.19], [-7.89, 12.13, 28.42], [-12.51, 8.98, 25.59], [-8.03, 12.2, 22.2], [-7.02, 10.36, 31.19], [-8.26, 8.59, 28.42], [-9.3, 10.62, 25.45], [-8.36, 8.86, 22.36], [-13.46, 10.87, 31.19], [-10.91, 14.15, 28.42], [-0.56, 0.98, 25.55], [-10.7, 14.25, 22.99], [-10.05, 12.39, 31.19], [-11.29, 10.61, 28.42], [-12.25, 12.5, 25.55], [-11.8, 11.01, 22.18], [-1.34, 2.78, 31.19], [1.2, 6.06, 28.42], [-3.43, 3.01, 25.42], [-1.46, 1.51, 22.06], [-13.08, 14.41, 31.19], [-14.32, 12.63, 28.42], [-0.24, 4.68, 25.63], [1.14, 3.34, 22.95], [-0.97, 6.32, 31.19], [-2.21, 4.54, 28.42], [-3.2, 6.6, 25.47], [-1.4, 5.34, 22.28]], "largest_force_eV_per_A": 0.099}, "notes_on_the_results": {"warnings": ["The joined cell has rearranged, moving an atom of Pm in Pm by 1.6 Å, and another search could end elsewhere.", "Relaxation hadn't settled in the joined cell (0.10 eV/Å)."]}, "run_times": ["structure search with the learned potential PET-MAD and D3 (184 atoms): 658 s on 16 vCPUs (AMD EPYC).", "r²SCAN+rVV10 relaxation of a slab in our DFT code, 11 runs (144 to 184 atoms): 528 to 4,129 s each on 16 vCPUs (AMD EPYC, Intel Xeon).", "r²SCAN+rVV10 single point of a slab in our DFT code, 3 runs (184 atoms): 289 to 871 s each on 60 vCPUs (Intel Xeon).", "r²SCAN+rVV10 single point of a slab in our DFT code, 3 runs (144 atoms): 273 to 666 s each on 16 vCPUs (AMD EPYC, Intel Xeon).", "r²SCAN+rVV10 relaxation of a slab in our DFT code (40 atoms): 859 s on 16 vCPUs (AMD EPYC).", "r²SCAN+rVV10 single point of a slab in our DFT code (40 atoms): 278 s on 16 vCPUs (Intel Xeon)."]}